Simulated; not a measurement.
{"formula": "C14H14MnN10", "space_group": "P2_1/c", "property": "altermagnetism and spin splitting", "method": {"name": "r²SCAN+rVV10", "program": "dft", "known_error": "Its classing of a given order agreed with a second analysis for all 137 antiferromagnets in our tests, and r²SCAN overstated the largest splitting by 40% in the one metal that we set against photoemission (Yang et al., arXiv:2405.12575)."}, "notes": ["These values belong to the calculated collinear order, which may well not be the real one, and another order would have others.", "In the calculated order, spins are opposed in all of the Mn–Mn pairs at 5.77 Å and in none at 7.84 Å. The real crystal's pattern can be another.", "The remaining notes are on the crystal's structure and ground state.", "r²SCAN makes azides too stable beside N₂. So an azide can seem stable though the real one would release energy by giving off N₂.", "Without a U, the gap in r²SCAN+rVV10 of a compound with moments on an open d shell can be several times too narrow.", "r²SCAN+rVV10 can choose the wrong magnetic order, or give one to a crystal that really has none."], "caution": "Some of these results are doubtful; see the notes after them.", "values": {"is_altermagnet": true, "largest_spin_moment_within_a_sphere_μB": 4.07, "wave_type": "d", "mean_splitting_in_the_top_1_eV_of_filled_states_eV": 0.011, "mean_splitting_in_the_bottom_1_eV_of_empty_states_eV": 0.025, "largest_splitting_in_those_filled_states_eV": 0.048, "is_clearly_below_other_sorts_of_order": false, "best_other_order_less_best_altermagnet_meV_per_magnetic_atom": -0.2}, "structure": {"cell": {"a": 12.045, "b": 8.466, "c": 7.835, "beta": 101.79}, "sites": [["Mn", "2a", 0, 0, 0], ["C", "4e", 0.1325, 0.1781, 0.5375], ["C", "4e", 0.2095, 0.0654, 0.6166], ["C", "4e", 0.2443, 0.1198, 0.1709], ["C", "4e", 0.3079, 0.1135, 0.7317], ["C", "4e", 0.3254, 0.2235, 0.2552], ["C", "4e", 0.3732, 0.6733, 0.2802], ["C", "4e", 0.388, 0.5026, 0.328], ["N", "4e", 0.0502, 0.5949, 0.758], ["N", "4e", 0.0806, 0.7126, 0.8313], ["N", "4e", 0.1115, 0.6722, 0.4112], ["N", "4e", 0.1475, 0.167, 0.0656], ["N", "4e", 0.4645, 0.055, 0.9534], ["H", "4e", 0.0555, 0.1421, 0.4486], ["H", "4e", 0.1905, 0.5583, 0.0916], ["H", "4e", 0.2548, -0.0069, 0.1875], ["H", "4e", 0.2943, 0.7158, 0.3134], ["H", "4e", 0.3649, 0.6901, 0.1399], ["H", "4e", 0.4015, 0.1803, 0.3406], ["H", "4e", 0.4442, 0.7423, 0.3498]], "relaxed_in": "r²SCAN+rVV10", "starting_structure": "a measured one from the Crystallography Open Database"}, "ground_state": {"method": "r²SCAN+rVV10", "program": "dft", "energy_above_hull_meV_per_atom": 280, "magnetic_order": "antiferromagnetic"}, "notes_on_the_results": {"notes": ["It is an altermagnet, of d-wave type. No translation or inversion takes one spin's atoms to the other's, but a twofold screw rotation does. So the two spins' bands are split, with a sign that changes across two surfaces through Γ. Of the orders that were searched, the best that isn't an altermagnet lies within 1 meV per Mn of it, which is too close to rank. That compares the best order of each sort on the structure and k-points of the search's rougher runs, and so leaves out what each gains by relaxing. The two oppose about the same shares of the near pairs of spins, so a list of orders by those shares may show them as one. An order that alternates from cell to cell is no altermagnet. For each of the 7 distinct ways to double the cell, the one that is most like this order was also run, with no atom moved from this order's own relaxed structure. The lowest of those, which alternates across the (100) planes, lies within 1 meV per Mn of it, which is too close to rank. The energy that is given for the best other order counts the lowest of the doubled cells too.", "The splittings leave out spin–orbit coupling, and are between each band and the same band of the other spin at its k-point. A mean splitting is over a mesh of 251 k-points that is skewed to keep off the planes where symmetry allows no splitting. The largest splitting found in the top 1 eV of the filled states is 0.048 eV, between −0.09 and −0.04 eV from the valence top, at a point near k = (0.41, 0.18, 0.17). Bands are paired in order of energy, which understates a splitting where they cross. Here k is in the reciprocal axes of the conventional cell.", "The remaining notes are on the crystal's structure and ground state.", "Its volume ends 8% smaller than in the measured structure from which it began."]}, "run_times": {"this_property": ["r²SCAN+rVV10 single point with band energies (78 atoms, 60 k-points, bands at 125 k-points, spin-polarised): 1.9 min on 16 vCPUs (AMD EPYC).", "r²SCAN+rVV10 single point, 8 runs (spin-polarised): from 44 s to 78 s (both of those: 156 atoms, 16 k-points) on 16 vCPUs, summing to 7.7 min.", "Together these used 2.6 vCPU-hours."]}}